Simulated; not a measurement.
{"formula": "K2GeSe2S", "space_group": "C2/m", "property": "spin–orbit splittings at the band edges", "method": {"name": "r²SCAN with spin–orbit coupling", "program": "dft", "known_error": "In our tests on 11 semiconductors with no atom heavier than tellurium, r²SCAN's split-off energies were typically 5% under the measured ones (in Carrier and Wei, arXiv:cond-mat/0403409), while its gaps are usually too narrow, and its spin splittings have had only one test against measurement (Sakano et al., arXiv:1205.3005)."}, "notes": ["The bands, and so the gap, were made self-consistent with spin–orbit coupling, with no atom moved.", "The crystal has an inversion, which with time reversal keeps every level twofold, so no band's spins are split.", "Coordinates of k are in the reciprocal axes of the conventional cell.", "The remaining notes are on the crystal's structure and ground state.", "The gap in r²SCAN+rVV10 is typically 20 to 30% too narrow, by our tests."], "structure": {"cell": {"a": 13.55, "b": 6.782, "c": 9.64, "beta": 125.93}, "sites": [["K", "4i", 0.0849, 0, 0.3633], ["K", "4i", 0.3079, 0, 0.1815], ["Ge", "4i", 0.3802, 0, 0.815], ["Se", "4i", 0.1943, 0, 0.7715], ["Se", "4i", 0.3872, 0, 0.5828], ["S", "4g", 0, 0.2514, 0]], "relaxed_in": "r²SCAN+rVV10", "starting_structure": "a calculated one from the Open Quantum Materials Database"}, "values": {"r²SCAN_gap_without_the_coupling_eV": 2.14, "r²SCAN_gap_with_the_coupling_eV": 2.1, "valence_top_at": "zone-boundary point k = (0, 0, 0.5)", "conduction_bottom_at": "zone-boundary point k = (1, 0, −0.5)", "valence_spin_splitting_meV": 0, "valence_spin_splitting_coefficient_α_eV_Å": 0, "conduction_spin_splitting_meV": 0, "conduction_spin_splitting_coefficient_α_eV_Å": 0}, "ground_state": {"method": "r²SCAN+rVV10", "program": "dft", "energy_above_hull_meV_per_atom": 1, "magnetic_order": "none"}, "notes_on_the_results": {"notes": ["Without the coupling, neither edge is a threefold level that lies clear of the other bands, so no split-off energy is given."]}, "run_times": {"this_property": ["r²SCAN single point, 2 runs (12 atoms): 12 s (30 k-points) and 24 s (108 k-points) on 4 vCPUs (Intel Xeon).", "r²SCAN single point with band energies (12 atoms, 30 k-points, bands at 62 k-points): 12 s on 16 vCPUs (Intel Xeon).", "r²SCAN single point with band energies (12 atoms, 30 k-points, bands at 26 k-points): 22 s on 4 vCPUs (Intel Xeon).", "r²SCAN+SOC single point with band energies (12 atoms, 30 k-points, with a search for the band edges over many further k-points): 37 s on 16 vCPUs (Intel Xeon).", "Together these used 17 vCPU-minutes."]}}